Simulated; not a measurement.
{"formula": "C6H12O4S", "space_group": "P2_1", "property": "effective masses", "method": {"name": "r²SCAN+rVV10 without spin–orbit coupling or phonons, as the bare bands' conductivity masses, averaged over each edge's carriers at 300 K", "program": "The DFT code and BoltzTraP2 26.3.1"}, "notes": ["A carrier's mass is the harmonic mean over directions.", "The distance to the next band is the least at one k-point, among the states within 0.1 eV of the edge.", "Values are capped at 50 mₑ. A heavier mass is only rough, and the interpolation's noise can make it far too light.", "Coordinates of k are in the reciprocal axes of the conventional cell.", "The remaining notes are on the crystal's structure and ground state.", "In a crystal of molecules, the gap in r²SCAN+rVV10 was typically 35 to 45% narrower than by G₀W₀ in our tests."], "caution": "Some of these results are doubtful; see the notes after them.", "values": {"electron_mass_mₑ": 1.6, "electron_masses_by_direction_mₑ": {"at 15° from c": 1.1, "along b": 1.5, "at 15° from the normal to the bc plane": 3.1}, "electron_density_of_states_mass_mₑ": 1.7, "effective_density_of_conduction_states_at_300_K_per_cm3": 5.5e+19, "conduction_bottom_at": "zone-boundary point k = (0, 0, 0.5)", "distance_to_the_next_conduction_band_eV": 0.61, "hole_mass_mₑ": 5.6, "hole_masses_by_direction_mₑ": {"at 2° from a": 3.3, "along b": 4.5, "at 2° from the normal to the ab plane": "over 50"}, "hole_density_of_states_mass_mₑ": 5.9, "effective_density_of_valence_states_at_300_K_per_cm3": 3.6e+20, "valence_top_at": "zone-boundary point k = (0.5, 0, 0)", "distance_to_the_next_valence_band_eV": 0.03}, "structure": {"cell": {"a": 4.646, "b": 8.053, "c": 9.609, "beta": 94.4}, "sites": [["C", "2a", 0.1712, 0, 0.3536], ["C", "2a", 0.1661, 0.9932, 0.0906], ["C", "2a", 0.2, 0.2783, 0.2391], ["C", "2a", 0.2471, 0.901, 0.2259], ["C", "2a", 0.2643, 0.4633, 0.2518], ["C", "2a", 0.3054, 0.1722, 0.3654], ["H", "2a", -0.0366, 0.2686, 0.2244], ["H", "2a", 0.0681, 0.5104, 0.9205], ["H", "2a", 0.064, 0.515, 0.6528], ["H", "2a", 0.0928, 0.8357, 0.4949], ["H", "2a", 0.1159, 0.7876, 0.2241], ["H", "2a", 0.1563, 0.5249, 0.161], ["H", "2a", 0.1697, 0.5115, 0.3449], ["H", "2a", 0.2318, 0.9214, 0.0021], ["H", "2a", 0.3816, 0.3055, 0.5364], ["H", "2a", 0.3552, 0.9924, 0.6492], ["H", "2a", 0.4348, 0.2402, 0.7695], ["H", "2a", 0.4586, 0.6631, 0.6281], ["O", "2a", 0.219, 0.2419, 0.4925], ["O", "2a", 0.2594, 0.9073, 0.4766], ["O", "2a", 0.4377, 1.0072, 0.7453], ["O", "2a", 0.4549, 0.36, 0.7579], ["S", "2a", 0.3418, 0.1932, 0.0825]], "relaxed_in": "r²SCAN+rVV10", "starting_structure": "a measured one from the Crystallography Open Database"}, "ground_state": {"method": "r²SCAN+rVV10", "program": "dft", "energy_above_hull_meV_per_atom": 159, "magnetic_order": "none"}, "notes_on_the_results": {"notes": ["Holes, whose edge lies at the zone-boundary point k = (0.5, 0, 0): 3.27 mₑ at 2° from a, 4.52 along b and 97 at 2° from the normal to the ab plane, with a harmonic mean of 5.58. Their density-of-states mass, with all bands and valleys, is 5.87 mₑ. At the edge's own wavevector, the next band lies 0.22 eV lower. Among the states within 0.1 eV of the edge, that vertical distance falls to about 0.03 eV.", "The remaining notes are on the crystal's structure and ground state.", "Its volume ends 6% smaller than in the measured structure from which it began. The calculation leaves out thermal and zero-point expansion."], "on_the_method": {"known_error": "We have no test on crystals of molecules or on bands as narrow as its holes', whose masses depend strongly on the functional, and whose real carriers often hop as small polarons."}}, "run_times": {"this_property": ["r²SCAN+rVV10 single point with band energies, 5 runs (46 atoms, 36 k-points): from 23 s (bands at 52 k-points) to 38 s (bands at 320 k-points) on 16 vCPUs (AMD EPYC), summing to 2.7 min.", "BoltzTraP2, band interpolation and Boltzmann transport (46 atoms, 4 bands, 554 irreducible k-points): 4 s on 4 vCPUs (Intel Xeon).", "Together these used 43 vCPU-minutes."]}}